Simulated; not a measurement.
{"material": "amorphous Zn₈₀Mg₁₁Ga₉ oxide", "nominal_atomic_percent": {"Ga": 4.4, "Mg": 5.38, "O": 51.1, "Zn": 39.12}, "how_its_cells_were_made": "The learned potential PET-MAD-S 1.6 cooled 6 melts of about 100 atoms (starting temperature 2300 to 2500 K) at 51 to 160 K/ps, with its pressure corrected to DFT's, to 45% of their starting temperature, and then to 300 K in a few ps. VASP, in r²SCAN+rVV10 without spin, then relaxed each glass's atoms and volume at 0 K. Springs kept the hot anions from pairing. So fast a quench leaves more disorder than a real glass has, and the composition may really crystallise or unmix.", "cell": "Number 4 of 6. One cell's values scatter about the glass's.", "atoms_in_the_cell": {"Ga": 6, "Mg": 4, "O": 52, "Zn": 39}, "structure": {"method": "A learned potential's quench, last relaxed in r²SCAN+rVV10 by our DFT code.", "cubic_cell_side_angstrom": 10.682, "positions_angstrom": {"Ga": [[7.87, 2.21, 8.95], [5.47, 8.28, 4.47], [4.46, 3.21, 2.87], [7.62, 2.57, 5.77], [5.15, 4.16, 5.49], [0.22, 7.23, 3.84]], "Mg": [[8.27, 7.4, 2.27], [1.15, 2.64, 1.84], [4.95, 1.71, 7.98], [0.43, 8.28, 0.77]], "O": [[6.77, 0.94, 5.49], [4.67, 3.44, 7.2], [2.74, 8.28, 7.11], [1.23, 3.02, 4.71], [8.74, 9.72, 7.12], [6.63, 0.8, 8.53], [3.96, 6.55, 1.32], [5.83, 8.73, 6.32], [7.21, 3.15, 10.37], [10.15, 3.6, 2.5], [3.97, 0.4, 6.98], [2.81, 10.43, 4.48], [9.95, 9.87, 0.61], [1.08, 1.76, 0.12], [0.91, 8.51, 2.69], [1.81, 7.48, 10.35], [7.59, 3.28, 7.47], [10.66, 7.24, 8.19], [3.68, 7.79, 4.3], [5.04, 1.71, 1.67], [0.94, 4.7, 0.09], [1.42, 2.72, 7.96], [0.48, 1.03, 2.93], [9.36, 2.01, 5.42], [4.09, 4.9, 4.05], [5.93, 4.1, 2.17], [6.58, 6.21, 8.95], [5.18, 5.88, 6.44], [6.56, 7.07, 3.61], [1.35, 5.78, 3.57], [4.84, 8.72, 9.41], [4.08, 1.21, 9.7], [8.59, 9.28, 3.04], [0.89, 0.35, 6.29], [2.36, 5.32, 6.6], [0.37, 7.88, 5.54], [7.13, 6.55, 0.86], [9.82, 6.86, 0.88], [7.98, 1.24, 2.42], [4.5, 2.49, 4.57], [9.37, 4.64, 9.27], [6.47, 9.65, 0.66], [10.18, 4.71, 6.12], [3.32, 9.79, 1.25], [8.21, 6.58, 6.48], [2.97, 3.48, 1.74], [5.54, 9.97, 3.72], [9.32, 6.27, 3.59], [3.84, 4.35, 9.65], [6.96, 4.07, 4.94], [9.59, 1.56, 8.75], [1.51, 10.26, 9.12]], "Zn": [[10.4, 4.49, 4.21], [0.3, 3.19, 9.58], [8.17, 10.27, 1.23], [9.45, 8.04, 6.81], [7.7, 5.1, 10.29], [4.56, 0.63, 5.05], [2.75, 9.23, 3.03], [5.73, 5.95, 2.09], [2.52, 0.41, 10.64], [4.1, 2.77, 0.19], [4.31, 9.27, 7.6], [0.66, 6.17, 6.72], [3.54, 6.81, 6.13], [2.86, 3.99, 7.96], [6.51, 7.1, 7.2], [1.76, 9.32, 5.77], [6.27, 7.71, 10.3], [2.15, 0.84, 7.74], [0.26, 2.94, 6.43], [7.41, 10.64, 3.88], [3.54, 8.13, 0.15], [5.31, 4.9, 8.4], [9.49, 1.97, 3.39], [3.16, 6.34, 3.06], [10.32, 5.19, 1.55], [1.55, 1.17, 4.56], [10.34, 10.06, 2.67], [5.08, 10.5, 1.89], [6.97, 10.3, 6.93], [6.89, 2.57, 1.52], [2.77, 5.23, 0.4], [10.58, 6.13, 9.78], [9.8, 0.56, 6.95], [10.56, 0.4, 9.98], [8.7, 4.95, 7.47], [5.55, 10.57, 9.92], [7.72, 5.88, 4.73], [1.53, 8.37, 8.64], [2.42, 4.42, 4.84]]}}, "density": {"method": "The volume that VASP's r²SCAN+rVV10 gave after the learned potential's quench.", "known_error": "It was 4% from the measured density (root mean square) in 45 oxide glasses and dense films.", "g_per_cm3": 5.31}, "thermal_conductivity": {"method": "Calculated by the harmonic theory of Allen and Feldman, in r²SCAN+rVV10 without spin, by our plane-wave PAW DFT code. That relaxed the cell's atoms again at its volume, to 0.003 eV/Å, and found its force constants by perturbation theory, at 500 eV and Γ. They were interpolated to 4×4×4 wavevectors, with the long-ranged forces of the Born charges. A mode's diffusivity sums its couplings to the others by the heat flux, and we gave that sum's delta function a Gaussian's standard deviation of 0.98 meV, which is four spacings of the lower half of the modes. The modes have Bose–Einstein statistics, and the structure is frozen at every temperature. Anharmonicity, the long free paths of sound waves, any electrons' heat and a film's interfaces are left out.", "known_error": "It usually reads low, and it failed its check on films. For about 55 bulk oxide glasses at room temperature, it gave a median 0.8 of the measured value, and 0.65 to 1.1 for eight in ten. About a quarter of those were measured as diffusivities, which we multiplied by our own heat capacities. For 19 oxide and nitride films the median was 0.8 too, but that range was 0.5 to 1.6, and it predicted the changes between one laboratory's films no better than assuming none. In–Zn and In–Ga–Zn oxides read 0.45 to 0.75, and no oxide of Hf or Zr could be checked. Other temperatures are nearly unchecked, and the cold values can be much lower still, as Si₃N₄'s was at 100 K.", "at_300_k_w_per_m_k": 0.829, "along_x_y_and_z_at_300_k_w_per_m_k": [0.772, 0.89, 0.826], "by_temperature_w_per_m_k": {"100 K": 0.491, "150 K": 0.63, "200 K": 0.723, "250 K": 0.786, "300 K": 0.829, "400 K": 0.881, "500 K": 0.908, "600 K": 0.924}}, "dielectric_response": {"method": "Perturbation theory in r²SCAN+rVV10 by our DFT code, on a shifted 2×2×2 mesh, with the ions' part from the harmonic modes at Γ. One soft mode can dominate that part in a cell.", "known_error": "These weren't themselves checked against measurements. In 356 oxide cells both constants were a median 2% above those of a method in VASP, whose static constant erred by about 25% against measured oxides. That one was 1.6 to 1.8 times too high for five of nine films with much La or Zr, and only 0.4 to 0.6 of the four highest measured constants, those of Nb₂O₅, SrTa₂O₆, LaLuO₃ and a bismuth borate.", "electronic_dielectric_constant": 4.03, "static_dielectric_constant": 11.8, "mean_born_charges_e": {"Ga": 2.83, "Mg": 2.03, "O": -2.03, "Zn": 2.06}}, "notes_on_the_results": {"remarks": ["2 of the 6 melts showed Bragg peaks at first, and ended amorphous only when cooled again, faster."]}, "run_times": ["r²SCAN+rVV10 relaxation, perturbation theory with a field and Allen–Feldman sums in our DFT code (101 atoms): 723 s on 16 vCPUs (AMD EPYC)."]}